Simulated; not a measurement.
{"formula": "TlPb3Br7", "space_group": "C2/m", "property": "band gap", "method": {"name": "HSE06, without phonons or spin–orbit coupling, but for the values that name the coupling", "program": "dft", "known_error": "In our tests on ten halides of Tl or Pb, HSE06 without spin–orbit coupling missed the measured gap by 0.3 eV on average, either way."}, "notes": ["HSE06's band edges were sought on its k-mesh, at points where the ground state's bands lie at or near their edges, and where its own levels pointed to a narrower gap. So a place that symmetry doesn't fix is usually taken from those bands, and is only rough.", "The change that spin–orbit coupling makes to the gap is from HSE06 made self-consistent with it.", "In our tests on five halides of Tl or Pb, HSE06's gap with the coupling was 0.4 to 1.0 eV narrower than the measured one.", "Coordinates of k are in the reciprocal axes of the conventional cell."], "structure": {"cell": {"a": 9.454, "b": 11.163, "c": 7.215, "beta": 107.24}, "sites": [["Tl", "2a", 0, 0, 0], ["Pb", "2b", 0, 0.5, 0], ["Pb", "4h", 0, 0.2701, 0.5], ["Br", "2c", 0, 0, 0.5], ["Br", "4i", 0.338, 0, 0.2976], ["Br", "8j", 0.1787, 0.2913, 0.2138]], "relaxed_in": "r²SCAN+rVV10", "starting_structure": "a calculated one from the Alexandria database"}, "values": {"band_gap_eV": 3.35, "gap_type": "indirect", "valence_top_at": "near k = (0.06, 0.74, −0.06)", "conduction_bottom_at": "near k = (0, 0.44, 0.5)", "least_direct_gap_eV": 3.53, "least_direct_gap_at": "zone-boundary point k = (0.5, 0.5, 0)", "band_gap_with_spin_orbit_eV": 2.85, "least_direct_gap_with_spin_orbit_eV": 2.93}, "ground_state": {"method": "r²SCAN+rVV10", "program": "dft", "energy_above_hull_meV_per_atom": 58, "band_gap_eV": 2.92, "band_gap_with_spin_orbit_eV": 2.4, "magnetic_order": "none"}, "run_times": {"this_property": ["HSE06 single point with band energies, 2 runs (11 atoms): 10 s (24 k-points, bands at 5 k-points) and 18 s (12 k-points, bands at 4 k-points) on 16 vCPUs.", "HSE06+SOC single point with band energies (11 atoms, 12 k-points, bands at 4 k-points): 47 s on 16 vCPUs (AMD EPYC).", "Together these used 20 vCPU-minutes."]}}